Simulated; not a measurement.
{"formula": "Ti2Ge3Si", "space_group": "Pmma", "property": "Bader charges", "method": {"name": "r²SCAN, with Bader's analysis of the density", "program": "our DFT code", "known_error": "In our tests on over 100 crystals, our DFT code's and VASP's mean charges of an element differed by 0.01 e in the median, and by about 0.3 e at most, in perchlorates, where our DFT code's match a calculation with all the electrons."}, "notes": ["Sites are numbered by element in the order of the structure's list, and are given only where an element's atoms differ by 0.05 e or more.", "A Bader charge is not an oxidation state: in a salt it's usually smaller, and in an alloy it also counts how the atoms share the space.", "Our own script averages the atoms' charges, and gives any maximum of the density on a bond between two like atoms of a non-metal or metalloid to those atoms.", "Electrons between the atoms, as in an electride, count as an atom's unless the density has a maximum there."], "structure": {"cell": {"a": 3.639, "b": 3.61, "c": 14.252}, "sites": [["Ti", "2e", 0.25, 0, 0.1079], ["Ti", "2f", 0.25, 0.5, 0.6076], ["Ge", "2e", 0.25, 0, 0.4379], ["Ge", "2e", 0.25, 0, 0.7497], ["Ge", "2f", 0.25, 0.5, 0.9379], ["Si", "2f", 0.25, 0.5, 0.2499]], "relaxed_in": "r²SCAN", "starting_structure": "an ordered model of a disordered alloy, made by putting other elements into a structure from the Materials Project or the Crystallography Open Database and relaxing it with the learned potential PET-OMat"}, "values": {"mean_charges_e": {"Ti": 1.3, "Ge": -0.73, "Si": -0.41}, "charges_of_unlike_sites_e": {"Ge1": -0.79, "Ge2": -0.6, "Ge3": -0.79}, "mean_basin_volumes_Å3": {"Ti": 10.4, "Ge": 18.7, "Si": 16.6}}, "ground_state": {"method": "r²SCAN", "program": "our DFT code", "energy_above_hull_meV_per_atom": 54, "magnetic_order": "none"}, "run_times": {"this_property": ["Our DFT code, r²SCAN single point with Bader charges (12 atoms, 504 k-points): 16 s on 16 vCPUs (AMD EPYC)."]}}